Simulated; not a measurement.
{"formula": "N2H7I", "space_group": "Pbcn", "property": "Bader charges", "method": {"name": "r²SCAN+rVV10, with Bader's analysis of the density", "program": "our DFT code", "known_error": "In our tests on over 100 crystals, our DFT code's and VASP's mean charges of an element differed by 0.01 e in the median, and by about 0.3 e at most, in perchlorates, where our DFT code's match a calculation with all the electrons."}, "notes": ["Sites are numbered by element in the order of the structure's list, and are given only where an element's atoms differ by 0.05 e or more.", "A Bader charge is not an oxidation state: in a salt it's usually smaller, and in an alloy it also counts how the atoms share the space.", "Our own script averages the atoms' charges, and gives any maximum of the density on a bond between two like atoms of a non-metal or metalloid to those atoms.", "The values leave out spin–orbit coupling.", "The remaining notes are on the crystal's structure and ground state.", "In a crystal of molecules, the gap in r²SCAN+rVV10 was typically 35 to 45% narrower than by G₀W₀ in our tests.", "With spin–orbit coupling a gap in r²SCAN+rVV10 is usually too narrow, so it needn't be nearer the real one than the gap without."], "values": {"mean_charges_e": {"N": -1.18, "H": 0.44, "I": -0.74}, "charges_of_unlike_sites_e": {"H1": 0.55, "H2": 0.43, "H3": 0.43, "H4": 0.43}, "mean_basin_volumes_Å3": {"N": 18.3, "H": 3.7, "I": 57.9}}, "structure": {"cell": {"a": 7.051, "b": 7.462, "c": 9.668}, "sites": [["N", "8d", 0.1181, 0.1331, 0.0066], ["H", "4a", 0, 0, 0], ["H", "8d", 0.0754, 0.2279, 0.0765], ["H", "8d", 0.1325, 0.1948, 0.9131], ["H", "8d", 0.2481, 0.0887, 0.0381], ["I", "4c", 0, 0.506, 0.25]], "relaxed_in": "r²SCAN+rVV10", "starting_structure": "a calculated one from the Alexandria database"}, "ground_state": {"method": "r²SCAN+rVV10", "program": "our DFT code", "energy_above_hull_meV_per_atom": 0, "magnetic_order": "none"}, "notes_on_the_results": {"notes": ["The basins leave out 5% of the cell, where the density is under 0.001 electrons per bohr³."]}, "run_times": {"this_property": ["Our DFT code, r²SCAN+rVV10 single point with Bader charges (40 atoms, 72 k-points): 19 s on 16 vCPUs (Intel Xeon)."]}}